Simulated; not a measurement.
{"series": "Guests as interstitials at the coincidence interface of Pnma NiSi(010) with two sheets of graphene", "what_changes": "the guest", "about": "These values are gathered from the members' own records, and the series may have further members that aren't given here. A pair of members is compared in the methods that have both. The methods disagree on it if two put it in opposite orders, each by more than any stated margin, and it's otherwise too close to tell if one is within that margin. Signs are counted likewise. A percentage is null where the mean size is within the margin. Agreement between methods doesn't show that they're right.", "quantities": [{"quantity": "segregation energy, in eV: the guest's lowest form at the interface less its lowest in the bulk, so negative where it's bound", "methods_and_checks": ["r²SCAN+rVV10 relaxations, from a learned potential's search, with the other methods as single points on those structures, scaled to their own lattices. They're at 0 K, with one guest in a small periodic cell. A guest is kept to its named sort of site, in the bulk too, though it may prefer another. In our tests on 6 cases at interfaces, twice the area moved the lowest segregation energy by 0.04 eV on average (8% of the mean size, and at most 0.11 eV), and the change in the work of separation by 0.07 eV on average (8% of the mean size, and at most 0.18 eV). Harder searches on other potentials found a form over 0.05 eV lower, in the bulk or at the interface, in none of 20 random cases, and on the faces in 4 of 20. None of those tests had a compound wire or SiO2. An added guest in a conducting compound has many forms. Too few measurements could be compared to pass or fail our segregation energies at interfaces. Against the only one, a loosely measured enthalpy at Al's interface with Al₂O₃, r²SCAN bound the guest too weakly, by 57% of the measured size."], "members": [{"member": "H as an interstitial", "r²SCAN+rVV10": -1.59, "rev-vdW-DF2": -1.47, "RPBE+D4": -1.42}, {"member": "B as an interstitial", "r²SCAN+rVV10": -1.88, "rev-vdW-DF2": -1.76, "RPBE+D4": -1.71}, {"member": "C as an interstitial", "r²SCAN+rVV10": -2.59, "rev-vdW-DF2": -2.31, "RPBE+D4": -2.61}, {"member": "N as an interstitial", "r²SCAN+rVV10": -3.02, "rev-vdW-DF2": -2.79, "RPBE+D4": -3.14}, {"member": "O as an interstitial", "note": "In RPBE+D4, at the interface, there's no value. Another form or spin state lies over 0.05 eV below r²SCAN+rVV10's lowest there, in that method.", "r²SCAN+rVV10": -3.52, "rev-vdW-DF2": -3.28}, {"member": "F as an interstitial", "note": "In RPBE+D4, in the perfect crystal, the program questioned a state or an energy (dispersion_reference_change).", "r²SCAN+rVV10": -4.91, "rev-vdW-DF2": -4.56, "RPBE+D4": -5.25}], "agreement": {"margin": 0.05, "all methods": {"on_each_member's_sign": {"agree": 6, "disagree": 0}, "on_each_pair's_order": {"agree": 15, "disagree": 0}}, "rev-vdW-DF2 against r²SCAN+rVV10": {"on_each_member's_sign": {"agree": 6, "disagree": 0}, "on_each_pair's_order": {"agree": 15, "disagree": 0}, "mean_difference": 0.223, "mean_absolute_difference_as_percent_of_the_mean_size": 7.7, "mean_absolute_difference_in_changes_between_members_as_percent_of_their_mean_size": 7.5}, "RPBE+D4 against r²SCAN+rVV10": {"on_each_member's_sign": {"agree": 5, "disagree": 0}, "on_each_pair's_order": {"agree": 10, "disagree": 0}, "mean_difference": -0.028, "mean_absolute_difference_as_percent_of_the_mean_size": 5.9, "mean_absolute_difference_in_changes_between_members_as_percent_of_their_mean_size": 16.8}}}, {"quantity": "change in the ideal work of separation, in eV for each guest, when the interface is parted into two free faces, with the guest on the face of the wire", "methods_and_checks": ["r²SCAN+rVV10 relaxations, from a learned potential's search, with the other methods as single points on those structures, scaled to their own lattices. They're at 0 K, with one guest in a small periodic cell. A guest is kept to its named sort of site, in the bulk too, though it may prefer another. In our tests on 6 cases at interfaces, twice the area moved the lowest segregation energy by 0.04 eV on average (8% of the mean size, and at most 0.11 eV), and the change in the work of separation by 0.07 eV on average (8% of the mean size, and at most 0.18 eV). Harder searches on other potentials found a form over 0.05 eV lower, in the bulk or at the interface, in none of 20 random cases, and on the faces in 4 of 20. None of those tests had a compound wire or SiO2. An added guest in a conducting compound has many forms. This sort missed its lab check, of the sign of a guest's effect on adhesion. With the guest in the lowest form that counted on either face, r²SCAN (in some cases r²SCAN+rVV10) had the right sign in 12 of 13 cases where it lowers a measured adhesion, and in 6 of 11 where it raises one (3 of 11 before we found values on oxides' faces unsound, and stopped counting them). With the guest kept on the wire's face those were 9 of 13 and 9 of 11. Most of the measurements are loose, and a bare face can be far more reactive than a real one."], "members": [{"member": "H as an interstitial", "r²SCAN+rVV10": -0.06, "rev-vdW-DF2": -0.05, "RPBE+D4": -0.08}, {"member": "C as an interstitial", "r²SCAN+rVV10": -0.02, "rev-vdW-DF2": 0.0, "RPBE+D4": -0.01}, {"member": "N as an interstitial", "r²SCAN+rVV10": 0.03, "rev-vdW-DF2": 0.03, "RPBE+D4": 0.06}, {"member": "O as an interstitial", "note": "In RPBE+D4, at the interface, there's no value. Another form or spin state lies over 0.05 eV below r²SCAN+rVV10's lowest there, in that method.", "r²SCAN+rVV10": -0.18, "rev-vdW-DF2": -0.18}, {"member": "F as an interstitial", "note": "In RPBE+D4, in the perfect crystal, the program questioned a state or an energy (dispersion_reference_change).", "r²SCAN+rVV10": -0.26, "rev-vdW-DF2": -0.26, "RPBE+D4": -0.38}], "agreement": {"margin": 0.05, "all methods": {"on_each_member's_sign": {"agree": 2, "disagree": 0, "too_close_to_tell": 3}, "on_each_pair's_order": {"agree": 8, "disagree": 0, "too_close_to_tell": 2}}, "rev-vdW-DF2 against r²SCAN+rVV10": {"on_each_member's_sign": {"agree": 2, "disagree": 0, "too_close_to_tell": 3}, "on_each_pair's_order": {"agree": 8, "disagree": 0, "too_close_to_tell": 2}, "mean_difference": 0.006, "mean_absolute_difference_as_percent_of_the_mean_size": 5.5, "mean_absolute_difference_in_changes_between_members_as_percent_of_their_mean_size": 6.8}, "RPBE+D4 against r²SCAN+rVV10": {"on_each_member's_sign": {"agree": 2, "disagree": 0, "too_close_to_tell": 2}, "on_each_pair's_order": {"agree": 4, "disagree": 0, "too_close_to_tell": 2}, "mean_difference": -0.025, "mean_absolute_difference_as_percent_of_the_mean_size": 48.6, "mean_absolute_difference_in_changes_between_members_as_percent_of_their_mean_size": 52.7}}}, {"quantity": "change in the ideal work of separation, in eV for each guest, when the interface is parted into two free faces, with the guest on the face of the other material", "methods_and_checks": ["r²SCAN+rVV10 relaxations, from a learned potential's search, with the other methods as single points on those structures, scaled to their own lattices. They're at 0 K, with one guest in a small periodic cell. A guest is kept to its named sort of site, in the bulk too, though it may prefer another. In our tests on 6 cases at interfaces, twice the area moved the lowest segregation energy by 0.04 eV on average (8% of the mean size, and at most 0.11 eV), and the change in the work of separation by 0.07 eV on average (8% of the mean size, and at most 0.18 eV). Harder searches on other potentials found a form over 0.05 eV lower, in the bulk or at the interface, in none of 20 random cases, and on the faces in 4 of 20. None of those tests had a compound wire or SiO2. An added guest in a conducting compound has many forms. This sort missed its lab check, of the sign of a guest's effect on adhesion. With the guest in the lowest form that counted on either face, r²SCAN (in some cases r²SCAN+rVV10) had the right sign in 12 of 13 cases where it lowers a measured adhesion, and in 6 of 11 where it raises one (3 of 11 before we found values on oxides' faces unsound, and stopped counting them). With the guest kept on the wire's face those were 9 of 13 and 9 of 11. Most of the measurements are loose, and a bare face can be far more reactive than a real one."], "members": [{"member": "H as an interstitial", "r²SCAN+rVV10": 1.94, "rev-vdW-DF2": 1.84, "RPBE+D4": 1.93}, {"member": "C as an interstitial", "r²SCAN+rVV10": 5.88, "rev-vdW-DF2": 5.46, "RPBE+D4": 5.79}, {"member": "N as an interstitial", "r²SCAN+rVV10": 5.45, "rev-vdW-DF2": 5.19, "RPBE+D4": 5.52}, {"member": "O as an interstitial", "note": "In RPBE+D4, at the interface, there's no value. Another form or spin state lies over 0.05 eV below r²SCAN+rVV10's lowest there, in that method.", "r²SCAN+rVV10": 4.55, "rev-vdW-DF2": 4.26}, {"member": "F as an interstitial", "note": "In RPBE+D4, in the perfect crystal, the program questioned a state or an energy (dispersion_reference_change).", "r²SCAN+rVV10": 3.68, "rev-vdW-DF2": 3.35, "RPBE+D4": 3.33}], "agreement": {"margin": 0.05, "all methods": {"on_each_member's_sign": {"agree": 5, "disagree": 0}, "on_each_pair's_order": {"agree": 10, "disagree": 0}}, "rev-vdW-DF2 against r²SCAN+rVV10": {"on_each_member's_sign": {"agree": 5, "disagree": 0}, "on_each_pair's_order": {"agree": 10, "disagree": 0}, "mean_difference": -0.28, "mean_absolute_difference_as_percent_of_the_mean_size": 6.5, "mean_absolute_difference_in_changes_between_members_as_percent_of_their_mean_size": 7.4}, "RPBE+D4 against r²SCAN+rVV10": {"on_each_member's_sign": {"agree": 4, "disagree": 0}, "on_each_pair's_order": {"agree": 6, "disagree": 0}, "mean_difference": -0.095, "mean_absolute_difference_as_percent_of_the_mean_size": 3.1, "mean_absolute_difference_in_changes_between_members_as_percent_of_their_mean_size": 9.9}}}]}